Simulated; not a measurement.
{"formula": "Rb3SbS3", "space_group": "P2_13", "property": "lattice thermal conductivity", "of": {"temperature_K": 300}, "method": {"name": "the phonons' Boltzmann equation with three-phonon, four-phonon and isotope scattering, and wave-like tunnelling between branches, on forces from r²SCAN+rVV10", "program": "The DFT code, phono3py 4.13 and FourPhonon 1.3, with our own scripts for the force constants", "known_error": "In our test of r²SCAN near 300 K on 7 crystals with such strongly damped phonons, it was typically a factor of 1.4 from the measured value, and mostly too low."}, "notes": ["The crystal is taken as perfectly ordered, and any mixing of its elements on one kind of site, as in a solid solution, would usually lower the conductivity, and greatly if their masses differ widely.", "The conductivity is a mean over directions, for the perfect lattice as it is at 0 K, whether or not that survives to this temperature.", "The force constants were fitted to the forces in 50 randomly displaced supercells, with Born charges found by perturbation theory with r²SCAN.", "The strongest bonds set the cubic forces' share, which says little of a loosely held atom.", "The carriers' medians are weighted by the heat that each mode carries, and that of the free path needn't be the product of the other two. These medians follow whichever modes still carry the heat, so more scattering can raise them.", "Branches are counted from the lowest at each wavevector.", "The phonons' mesh has 125 wavevectors, and a listed mode's share of the heat is that of all its equivalent wavevectors together. The modes nearest Γ also stand for the longer waves that the mesh misses, so their shares, and those of the lowest frequencies, depend on the mesh. The four-phonon rates are sampled at random, so the lifetime and share of a mode that is scattered mostly that way can be far off.", "Tunnelling between branches is in the conductivity, and is left out of the shares of the heat and of the medians.", "An element's sites are numbered in the order in which the structure lists them.", "Wavevectors q are in the reciprocal axes of the conventional cell.", "The values leave out spin–orbit coupling.", "The remaining notes are on the crystal's structure and ground state.", "The gap in r²SCAN+rVV10 is typically 20 to 30% too narrow, by our tests."], "caution": "Some of these results are doubtful; see the notes after them.", "structure": {"cell": {"a": 9.769}, "sites": [["Rb", "4a", 0.0601, 0.0601, 0.0601], ["Rb", "4a", 0.5656, 0.5656, 0.5656], ["Rb", "4a", 0.8216, 0.8216, 0.8216], ["Sb", "4a", 0.2789, 0.2789, 0.2789], ["S", "12b", 0.0406, 0.2553, 0.3483]], "relaxed_in": "r²SCAN+rVV10", "starting_structure": "a calculated one from the Materials Project"}, "values": {"conductivity_W_per_m_K": 0.38, "isotopically_pure_conductivity_W_per_m_K": 0.38, "conductivity_in_100_nm_grains_W_per_m_K": 0.34, "frequency_below_which_heat_is_carried_in_100_nm_grains_cm-1": {"50%": 24, "90%": 52}, "percent_of_heat_by_the_lowest_three_branches_in_100_nm_grains": 79, "lattice_thermal_diffusivity_mm2_per_s": 0.32, "isochoric_heat_capacity_MJ_per_m3_K": 1.19, "heat_carriers": {"median_free_path_nm": 13, "median_speed_km_per_s": 1.4, "median_lifetime_ps": 6.6, "percent_of_heat_capacity_that_carries_half_the_heat": 0.56}, "frequency_below_which_heat_is_carried_cm-1": {"50%": 22, "90%": 42}, "percent_of_heat_by_frequency_cm-1": {"0 to 20": 42, "20 to 30": 35, "30 to 40": 12, "40 to 50": 3, "50 to 60": 1, "60 to 70": 1, "70 to 80": 1, "80 to 90": 1, "90 to 100": 1, "over 100": 4}, "percent_of_heat_by_branch": {"1": 34, "2": 22, "3": 26, "4": 4, "5": 2, "6": 0, "7 to 84": 11}, "modes_that_carry_the_most_heat": [{"branch": 3, "at": "q = (1/5, 1/5, 0)", "equivalent_wavevectors": 12, "frequency_cm-1": 27, "speed_km_per_s": 2.4, "lifetime_ps": 8.0, "percent_of_heat": 12.2}, {"branch": 1, "at": "q = (1/5, 0, 0)", "equivalent_wavevectors": 6, "frequency_cm-1": 10, "speed_km_per_s": 1.5, "lifetime_ps": 32, "percent_of_heat": 10.7}, {"branch": 1, "at": "q = (1/5, 1/5, 0)", "equivalent_wavevectors": 12, "frequency_cm-1": 15, "speed_km_per_s": 1.4, "lifetime_ps": 17, "percent_of_heat": 8.9}, {"branch": 2, "at": "q = (1/5, 0, 0)", "equivalent_wavevectors": 6, "frequency_cm-1": 11, "speed_km_per_s": 1.5, "lifetime_ps": 24, "percent_of_heat": 8.5}, {"branch": 3, "at": "q = (1/5, 0, 0)", "equivalent_wavevectors": 6, "frequency_cm-1": 20, "speed_km_per_s": 2.7, "lifetime_ps": 6.4, "percent_of_heat": 7.0}, {"branch": 3, "at": "q = (1/5, 1/5, 1/5)", "equivalent_wavevectors": 8, "frequency_cm-1": 32, "speed_km_per_s": 2.0, "lifetime_ps": 6.6, "percent_of_heat": 4.2}, {"branch": 2, "at": "q = (1/5, 1/5, 0)", "equivalent_wavevectors": 12, "frequency_cm-1": 16, "speed_km_per_s": 1.5, "lifetime_ps": 4.8, "percent_of_heat": 2.9}, {"branch": 1, "at": "q = (2/5, 1/5, 1/5)", "equivalent_wavevectors": 24, "frequency_cm-1": 25, "speed_km_per_s": 1.2, "lifetime_ps": 5.0, "percent_of_heat": 2.9}], "heat_capacity_weighted_anharmonic_linewidth_percent_of_frequency": 6.2, "cubic_forces_at_classical_thermal_displacements_percent_of_harmonic": 25, "four_phonon_percent_of_heat_carrying_phonons_scattering": 16, "tunnelling_percent_of_conductivity": 31}, "ground_state": {"method": "r²SCAN+rVV10", "program": "dft", "energy_above_hull_meV_per_atom": 0, "magnetic_order": "none"}, "notes_on_the_results": {"notes": ["The conductivity would be 17% higher without four-phonon scattering, and unchanged in the relaxation-time approximation.", "Our own correction for the longest sound waves, which phono3py's mesh samples poorly, gives 15% of the conductivity.", "The grains' walls are taken to scatter every phonon. The conductivity in grains includes 0.12 W/(m K) of tunnelling, which was calculated again with the walls' scattering added to the modes' widths.", "Tunnelling isn't calculated again for the mean values without four-phonon scattering and with one isotope of each element, but is held at 0.12 W/(m K).", "By the fitted force constants, the lowest optical mode at Γ is 37 cm⁻¹, with 43% of its kinetic energy on Sb, 37% on Rb (19% on Rb3 and 11% on Rb2) and 20% on S; and the lowest mode of the waves that double the cell, at X, is 24 cm⁻¹, moving the atoms mostly across the wavevector, with 50% of its kinetic energy on Rb (19% on Rb2 and 15% on Rb1), 29% on Sb and 20% on S. Under 40 cm⁻¹ the fit can be off by tens of cm⁻¹, and can hide a weak instability. A mode can be low because its atoms are heavy, so these shares needn't show which atom is held most loosely.", "At 300 K its phonons are strongly damped. Heat then also shifts their frequencies, which is left out, and can change the value by a third or more.", "A separate calculation of its harmonic spectrum, by frozen waves, found no imaginary mode at its own wavevectors."]}, "run_times": {"this_property": ["Drawing of randomly displaced supercells: 2 s on 4 vCPUs (AMD EPYC).", "r²SCAN+rVV10 single point, 54 runs: from 17 s (84 atoms, 4 k-points) to 59 s (140 atoms, 4 k-points) on 16 vCPUs (AMD EPYC), summing to 25 min.", "r²SCAN DFPT permittivity and Born charges with their ground state (28 atoms, 3×3×3 k-mesh, further k-points of its own for the field's response): 28 s on 16 vCPUs (AMD EPYC).", "phono3py and FourPhonon, phonon Boltzmann transport with three-phonon scattering and randomly sampled four-phonon processes, after a fit of force constants to given forces (28 atoms, 125 three-phonon q-points): 1.9 min on 16 vCPUs (Intel Xeon).", "Together these used 7.4 vCPU-hours."]}}